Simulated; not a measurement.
{"formula": "Rb2Y2PaSe6", "space_group": "C2/m", "property": "Bader charges", "method": {"name": "r²SCAN+rVV10, with Bader's analysis of the density", "program": "our DFT code", "known_error": "In our tests on over 100 crystals, our DFT code's and VASP's mean charges of an element differed by 0.01 e in the median, and by about 0.3 e at most, in perchlorates, where our DFT code's match a calculation with all the electrons."}, "notes": ["A Bader charge is not an oxidation state: in a salt it's usually smaller, and in an alloy it also counts how the atoms share the space.", "Our own script averages the atoms' charges, and gives any maximum of the density on a bond between two like atoms of a non-metal or metalloid to those atoms.", "The values leave out spin–orbit coupling.", "The remaining notes are on the crystal's structure and ground state.", "Few compounds of Pa have been made, so a missing competing phase is likelier than usual.", "A partly filled 5f shell has several states in r²SCAN, and a calculation can end in one that is up to 0.1 eV per atom above the lowest, with another gap and another ranking of the magnetic orders.", "r²SCAN puts the filled 5f levels of protactinium too high and the empty ones too low, so the real gap may be much wider than r²SCAN's.", "With spin–orbit coupling a gap in r²SCAN+rVV10 is usually too narrow, so it needn't be nearer the real one than the gap without.", "r²SCAN+rVV10 can choose the wrong magnetic order, or give one to a crystal that really has none."], "caution": "The crystal's structure or ground state is in some doubt; see the notes after the results.", "values": {"mean_charges_e": {"Rb": 0.81, "Y": 1.97, "Pa": 2.12, "Se": -1.28}, "mean_basin_volumes_Å3": {"Rb": 29.3, "Y": 15.3, "Pa": 21.3, "Se": 39.4}}, "structure": {"cell": {"a": 7.218, "b": 12.504, "c": 8.401, "beta": 106.77}, "sites": [["Rb", "4g", 0, 0.1675, 0], ["Y", "4h", 0, 0.3335, 0.5], ["Pa", "2c", 0, 0, 0.5], ["Se", "4i", 0.2673, 0, 0.305], ["Se", "8j", 0.2317, 0.1662, 0.6952]], "relaxed_in": "r²SCAN+rVV10", "starting_structure": "a calculated one from the Alexandria database"}, "ground_state": {"method": "r²SCAN+rVV10", "program": "our DFT code", "energy_above_hull_meV_per_atom": 3, "magnetic_order": "ferromagnetic", "kind_of_order_is_decided_in_this_method": false}, "notes_on_the_results": {"notes": ["The basins leave out 4% of the cell, where the density is under 0.001 electrons per bohr³.", "The remaining notes are on the crystal's structure and ground state.", "The ground state's moments on protactinium are the spins alone, without the orbital moments that spin–orbit coupling brings. The real moments on protactinium, and their order, may be quite different, or they may vanish.", "The magnetic order is undecided, since the lowest states are too close to rank with confidence. The spins lie 7.2 Å or more apart and hardly couple, so they would be paramagnetic at all but the lowest temperatures."]}, "run_times": {"this_property": ["Our DFT code, r²SCAN+rVV10 single point with Bader charges (11 atoms, 100 k-points, spin-polarised): 53 s on 16 vCPUs (Intel Xeon)."]}}